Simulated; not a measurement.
{"material": "amorphous Hf₀.₆Al₀.₄O₁.₈ on GaSb", "family": "amorphous insulators on silicon, germanium and other cubic channels", "design": {"channel": "GaSb", "host": "Hf", "guest": "Al", "share": 0.4, "nitrogen": 0}, "what": "one periodic stack of amorphous Hf₀.₆Al₀.₄O₁.₈ and GaSb(001), with two interfaces", "formula": "Al24Ga48Hf36O120Sb40", "method": "A stack is periodic, with two abrupt interfaces on GaSb(001), and has no native oxide, interlayer, hydrogen or fixed charge. Both of the channel's faces end in Ga. The insulator has just enough extra anions to take the electrons of the faces' cut bonds. The insulator was melted and quenched between the faces by the learned potential PET-MAD, with every mass set to 25 u, under restraints that keep the channel whole, its back bonds free of anions, the anions apart and the film unpolarised. Then r²SCAN relaxed it for up to about eight steps at one k-point, with the channel's inner planes held, and lined up the two sides by the potentials at their atoms. The insulator's edges are medians over 6 cells of the glass alone, which PET-MAD quenched and r²SCAN relaxed. They are from PBE0 with 1/ε∞ of exact exchange, in one snapshot of PET-MAD's zero-point and 300 K vibrations. The channel's edges are HSE06's at r²SCAN's lattice, with the valence edge raised as spin–orbit coupling raises r²SCAN's. The code is our DFT code, but for the channel's lattice and spin–orbit shift and the glass's ε∞, which are VASP's.", "check_against_measurements": {"summary": "This method failed its check, against internal photoemission from one group on 12 channels and photoemission from seven groups on silicon. Between channels, a change in the insulator's conduction edge over the channel's valence edge was 0.68 eV off (root mean square), where 0.5 was allowed and predicting no change gives 0.70. A change of insulator was 0.69 eV off for electrons, against 0.64, and 0.87 for holes, against 0.92. Without silica, both were about twice as far off as predicting no change. Against internal photoemission, the conduction edges of insulators other than silica lay 0.5 eV too low on silicon, on average, and 0.5 eV too high on germanium. Barriers for holes were 0.7 eV too high on average, and Al₂O₃'s and HfO₂'s on silicon 0.9 to 2.3 eV too high. Nine of the alloy channels weren't compared, SiGe among them. The channel's gap, which the barrier for electrons subtracts, is unchecked, as are the density, the permittivity and the bonds.", "properties": {}}, "caveats": ["The potential feels no long-range field, and it sets where the ions near the interface end up, and so the interface's dipole. Melting eight pairs again in r²SCAN moved their mean barriers by up to 0.7 eV, and the standard errors leave that out.", "A stack has a gap if r²SCAN gives it over 0.3 eV at its one k-point. The others are averaged in, and the mean is unsound if they are the majority.", "By our own rule, a cell is partly crystallised if its cations' strongest Bragg peak is over half a perfect crystal's. Glassy ones have 0.15 to 0.4 of it, and some lie between.", "The hybrid's gaps of these glasses can miss those of real films by about 2 eV either way. Silica's is 9.9 eV against a measured 8.9 (Afanas'ev and Stesmans, 2000)."], "this_stack": {"electron_barrier_ev": 3.275, "hole_barrier_ev": 2.793, "r2scan_gap_at_one_k_point_ev": 0.16}, "mean_of_all_stacks": {"electron_barrier_ev": 2.454, "hole_barrier_ev": 3.611, "percent_with_a_gap": 90.0}, "partly_crystallised": false, "strongest_bragg_peak_of_the_cations": 0.211, "mean_atom_of_the_channel_faces": {"bonds_to_insulator_anions": 1.812, "bonds_to_insulator_cations": 0.125, "bonds_along_the_face": 0.125, "share_with_under_four_bonds": 0.125}, "largest_force_left_ev_angstrom": 0.071, "quench_ps": 13.8, "structure_from_learned_potential": {"lattice_angstrom": [[12.272, 0.0, 0.0], [0.0, 12.272, 0.0], [0.0, 0.0, 33.35]], "sites_fractional": [["Ga", 0.9734, 0.9917, 0.477], ["Ga", 0.2234, 0.2345, 0.447], ["Ga", 0.995, 0.4809, 0.4641], ["Ga", 0.2647, 0.7462, 0.4589], ["Ga", 0.4566, 0.9402, 0.4726], ["Ga", 0.7988, 0.2984, 0.4555], ["Ga", 0.4865, 0.5264, 0.4584], ["Ga", 0.7725, 0.7959, 0.4697], ["Sb", 0.1166, 0.3821, 0.4077], ["Sb", 0.3812, 0.11, 0.4203], ["Sb", 0.1162, 0.879, 0.4237], ["Sb", 0.3684, 0.6267, 0.4056], ["Sb", 0.6224, 0.3846, 0.4204], ["Sb", 0.877, 0.1214, 0.4193], ["Sb", 0.6183, 0.8729, 0.4194], ["Sb", 0.8732, 0.6313, 0.4242], ["Ga", 0.9941, 0.2439, 0.3675], ["Ga", 0.2464, 0.9954, 0.3724], ["Ga", 0.001, 0.7512, 0.3733], ["Ga", 0.2464, 0.4997, 0.3639], ["Ga", 0.5027, 0.2459, 0.3725], ["Ga", 0.7432, 0.0015, 0.3714], ["Ga", 0.5039, 0.7534, 0.3673], ["Ga", 0.7522, 0.5051, 0.372], ["Sb", 0.125, 0.125, 0.322], ["Sb", 0.375, 0.375, 0.322], ["Sb", 0.125, 0.625, 0.322], ["Sb", 0.375, 0.875, 0.322], ["Sb", 0.625, 0.125, 0.322], ["Sb", 0.875, 0.375, 0.322], ["Sb", 0.625, 0.625, 0.322], ["Sb", 0.875, 0.875, 0.322], ["Ga", 0.0, 0.0, 0.276], ["Ga", 0.25, 0.25, 0.276], ["Ga", 0.0, 0.5, 0.276], ["Ga", 0.25, 0.75, 0.276], ["Ga", 0.5, 0.0, 0.276], ["Ga", 0.75, 0.25, 0.276], ["Ga", 0.5, 0.5, 0.276], ["Ga", 0.75, 0.75, 0.276], ["Sb", 0.125, 0.375, 0.23], ["Sb", 0.375, 0.125, 0.23], ["Sb", 0.125, 0.875, 0.23], ["Sb", 0.375, 0.625, 0.23], ["Sb", 0.625, 0.375, 0.23], ["Sb", 0.875, 0.125, 0.23], ["Sb", 0.625, 0.875, 0.23], ["Sb", 0.875, 0.625, 0.23], ["Ga", 0.0, 0.25, 0.184], ["Ga", 0.25, 0.0, 0.184], ["Ga", 0.0, 0.75, 0.184], ["Ga", 0.25, 0.5, 0.184], ["Ga", 0.5, 0.25, 0.184], ["Ga", 0.75, 0.0, 0.184], ["Ga", 0.5, 0.75, 0.184], ["Ga", 0.75, 0.5, 0.184], ["Sb", 0.125, 0.125, 0.138], ["Sb", 0.375, 0.375, 0.138], ["Sb", 0.125, 0.625, 0.138], ["Sb", 0.375, 0.875, 0.138], ["Sb", 0.625, 0.125, 0.138], ["Sb", 0.875, 0.375, 0.138], ["Sb", 0.625, 0.625, 0.138], ["Sb", 0.875, 0.875, 0.138], ["Ga", 0.9944, 0.0088, 0.0886], ["Ga", 0.2554, 0.245, 0.0914], ["Ga", 0.004, 0.4976, 0.0954], ["Ga", 0.2546, 0.7467, 0.0922], ["Ga", 0.5056, 0.9952, 0.0943], ["Ga", 0.7606, 0.2415, 0.0897], ["Ga", 0.4989, 0.4991, 0.0908], ["Ga", 0.7482, 0.7531, 0.0928], ["Sb", 0.1312, 0.381, 0.0496], ["Sb", 0.3929, 0.1232, 0.0486], ["Sb", 0.141, 0.885, 0.0492], ["Sb", 0.3783, 0.6272, 0.043], ["Sb", 0.6309, 0.3726, 0.0487], ["Sb", 0.8732, 0.1229, 0.0358], ["Sb", 0.6254, 0.8772, 0.0462], ["Sb", 0.8855, 0.6308, 0.0536], ["Ga", 0.9858, 0.2918, 0.0018], ["Ga", 0.3005, 0.9695, 0.0041], ["Ga", 0.0292, 0.7411, 0.0113], ["Ga", 0.2214, 0.5305, 0.0016], ["Ga", 0.5485, 0.2164, 0.0028], ["Ga", 0.6546, 0.0439, 0.9937], ["Ga", 0.4897, 0.7696, 0.9979], ["Ga", 0.7781, 0.4871, 0.0113], ["O", 0.699, 0.1768, 0.7918], ["O", 0.882, 0.9734, 0.9161], ["O", 0.1068, 0.6551, 0.894], ["Al", 0.5425, 0.8291, 0.7281], ["O", 0.2778, 0.4208, 0.571], ["Hf", 0.0285, 0.6267, 0.7801], ["O", 0.8999, 0.2648, 0.7907], ["Hf", 0.4046, 0.1021, 0.8027], ["O", 0.7413, 0.778, 0.8278], ["O", 0.8169, 0.7405, 0.6924], ["O", 0.0038, 0.7629, 0.7451], ["Hf", 0.4601, 0.3939, 0.7674], ["O", 0.7287, 0.9685, 0.6665], ["Al", 0.2426, 0.9856, 0.5782], ["O", 0.8188, 0.1416, 0.7241], ["O", 0.4184, 0.7822, 0.6346], ["O", 0.4119, 0.5448, 0.743], ["Hf", 0.7121, 0.5396, 0.5891], ["O", 0.8612, 0.222, 0.925], ["O", 0.2564, 0.1476, 0.704], ["Al", 0.2871, 0.6212, 0.7374], ["Al", 0.5327, 0.7689, 0.6028], ["Hf", 0.558, 0.3524, 0.9069], ["Hf", 0.3125, 0.9975, 0.729], ["O", 0.2153, 0.485, 0.6564], ["O", 0.9276, 0.9779, 0.6156], ["O", 0.529, 0.974, 0.5214], ["O", 0.4905, 0.2493, 0.802], ["Hf", 0.2134, 0.2722, 0.7495], ["Hf", 0.8268, 0.8767, 0.8709], ["O", 0.0108, 0.0385, 0.7713], ["O", 0.4742, 0.7295, 0.5553], ["O", 0.5443, 0.3394, 0.7158], ["O", 0.9427, 0.0978, 0.8415], ["Al", 0.1285, 0.7879, 0.8676], ["O", 0.872, 0.3874, 0.9878], ["Hf", 0.8688, 0.3808, 0.9241], ["Hf", 0.0309, 0.5252, 0.8662], ["Al", 0.704, 0.6722, 0.6659], ["O", 0.7331, 0.5692, 0.7919], ["Al", 0.6263, 0.8417, 0.9209], ["O", 0.3081, 0.366, 0.798], ["Hf", 0.5457, 0.4251, 0.6601], ["O", 0.9893, 0.8352, 0.8783], ["O", 0.1171, 0.7238, 0.8165], ["Al", 0.0284, 0.8957, 0.9267], ["O", 0.6254, 0.78, 0.6901], ["Hf", 0.6316, 0.0824, 0.6384], ["Hf", 0.8594, 0.1094, 0.7854], ["O", 0.1728, 0.8567, 0.9172], ["O", 0.123, 0.2648, 0.8102], ["O", 0.617, 0.1805, 0.6859], ["O", 0.5071, 0.5285, 0.8106], ["O", 0.106, 0.6212, 0.9854], ["O", 0.7541, 0.0143, 0.5492], ["O", 0.9978, 0.0618, 0.5291], ["O", 0.6346, 0.3634, 0.8505], ["O", 0.043, 0.0525, 0.6848], ["O", 0.1551, 0.9376, 0.8359], ["Hf", 0.7621, 0.5052, 0.7365], ["O", 0.6379, 0.6789, 0.617], ["Hf", 0.2732, 0.3165, 0.8537], ["O", 0.0319, 0.8203, 0.6725], ["Hf", 0.961, 0.5851, 0.6142], ["O", 0.7941, 0.1391, 0.6283], ["O", 0.0724, 0.4744, 0.5125], ["O", 0.0458, 0.4737, 0.8078], ["O", 0.7933, 0.3628, 0.7147], ["O", 0.4244, 0.8855, 0.7086], ["O", 0.3497, 0.6572, 0.9253], ["O", 0.8662, 0.5092, 0.5682], ["O", 0.6536, 0.4165, 0.618], ["Hf", 0.1379, 0.1654, 0.5234], ["O", 0.6806, 0.7899, 0.5187], ["Al", 0.4893, 0.0112, 0.5711], ["O", 0.606, 0.9741, 0.9475], ["Hf", 0.2308, 0.0914, 0.9168], ["O", 0.2787, 0.6887, 0.693], ["O", 0.6563, 0.9129, 0.7471], ["O", 0.3744, 0.856, 0.9781], ["O", 0.458, 0.5493, 0.6476], ["O", 0.9237, 0.6283, 0.8346], ["Hf", 0.6926, 0.255, 0.7343], ["Al", 0.6137, 0.234, 0.8289], ["Hf", 0.0366, 0.9203, 0.7252], ["O", 0.394, 0.4038, 0.8854], ["O", 0.1121, 0.1459, 0.877], ["O", 0.2412, 0.1126, 0.7787], ["Al", 0.1764, 0.3608, 0.9319], ["O", 0.7892, 0.973, 0.8152], ["O", 0.8136, 0.5966, 0.637], ["Hf", 0.1795, 0.3622, 0.612], ["O", 0.3212, 0.1608, 0.8512], ["O", 0.5596, 0.1211, 0.5885], ["Al", 0.118, 0.4941, 0.6966], ["Al", 0.5788, 0.6816, 0.5203], ["O", 0.115, 0.1398, 0.4658], ["O", 0.71, 0.4149, 0.9236], ["O", 0.2437, 0.6504, 0.5045], ["O", 0.1914, 0.8534, 0.5696], ["O", 0.1138, 0.3638, 0.7194], ["Hf", 0.3031, 0.746, 0.5471], ["O", 0.153, 0.5704, 0.7421], ["O", 0.2304, 0.298, 0.499], ["O", 0.2593, 0.0782, 0.5405], ["Hf", 0.5284, 0.0253, 0.8909], ["Al", 0.6427, 0.4831, 0.8208], ["Hf", 0.2488, 0.4565, 0.5159], ["Hf", 0.9588, 0.1142, 0.9011], ["O", 0.2505, 0.0797, 0.9747], ["O", 0.6338, 0.5665, 0.5411], ["O", 0.3506, 0.8423, 0.4921], ["O", 0.5738, 0.1845, 0.879], ["O", 0.5177, 0.2712, 0.9545], ["O", 0.8955, 0.3751, 0.4875], ["O", 0.3937, 0.4687, 0.4945], ["Al", 0.9539, 0.6995, 0.6998], ["O", 0.9422, 0.379, 0.8666], ["O", 0.2838, 0.7844, 0.8582], ["O", 0.3744, 0.9649, 0.5967], ["O", 0.6956, 0.5714, 0.8652], ["Hf", 0.8718, 0.092, 0.5721], ["O", 0.1416, 0.0184, 0.6127], ["Al", 0.9964, 0.3375, 0.816], ["Hf", 0.9585, 0.3789, 0.5488], ["O", 0.3674, 0.9412, 0.7883], ["O", 0.6596, 0.554, 0.6947], ["O", 0.5791, 0.7332, 0.9551], ["Hf", 0.8723, 0.0584, 0.6733], ["O", 0.1883, 0.2222, 0.6369], ["O", 0.327, 0.6943, 0.7809], ["Al", 0.4619, 0.6394, 0.7817], ["O", 0.5441, 0.6569, 0.4721], ["O", 0.3699, 0.004, 0.9068], ["Al", 0.1741, 0.0921, 0.6592], ["Hf", 0.3425, 0.8139, 0.9128], ["O", 0.4718, 0.0487, 0.661], ["O", 0.5211, 0.5108, 0.93], ["O", 0.0907, 0.2818, 0.5625], ["O", 0.532, 0.0155, 0.8287], ["O", 0.4418, 0.3087, 0.6465], ["O", 0.9539, 0.5359, 0.9225], ["Al", 0.3758, 0.5186, 0.9207], ["O", 0.1875, 0.8991, 0.749], ["O", 0.2586, 0.2519, 0.919], ["O", 0.0207, 0.588, 0.673], ["Al", 0.7463, 0.8677, 0.7043], ["O", 0.5877, 0.9019, 0.5902], ["O", 0.749, 0.5838, 0.9726], ["O", 0.0505, 0.3222, 0.9522], ["Al", 0.3925, 0.9213, 0.6525], ["O", 0.8757, 0.8852, 0.4895], ["O", 0.9088, 0.5803, 0.7394], ["O", 0.6454, 0.3977, 0.7733], ["O", 0.3548, 0.3184, 0.7279], ["O", 0.8695, 0.2495, 0.5585], ["Al", 0.6568, 0.9169, 0.5413], ["O", 0.1602, 0.4193, 0.8827], ["O", 0.999, 0.7297, 0.5954], ["O", 0.0335, 0.4389, 0.6052], ["Al", 0.0351, 0.6482, 0.939], ["Hf", 0.3213, 0.6237, 0.6428], ["O", 0.6719, 0.9391, 0.8781], ["O", 0.0682, 0.0331, 0.937], ["Hf", 0.44, 0.2035, 0.6903], ["Hf", 0.6458, 0.9003, 0.8069], ["O", 0.4404, 0.105, 0.7436], ["O", 0.4983, 0.8473, 0.8948], ["O", 0.8732, 0.9361, 0.718], ["Hf", 0.0506, 0.8718, 0.6159], ["O", 0.26, 0.6477, 0.5894], ["O", 0.5399, 0.7581, 0.7754], ["Hf", 0.1091, 0.0858, 0.8188], ["O", 0.7449, 0.7612, 0.9088], ["O", 0.2667, 0.4612, 0.9545], ["Hf", 0.253, 0.8325, 0.8013], ["Al", 0.782, 0.6437, 0.8319], ["O", 0.2621, 0.9675, 0.6708], ["Hf", 0.663, 0.6016, 0.9256], ["O", 0.9889, 0.7785, 0.9583]]}, "structure_after_r2scan": {"lattice_angstrom": [[12.272, 0.0, 0.0], [0.0, 12.272, 0.0], [0.0, 0.0, 33.35]], "sites_fractional": [["Ga", 0.9728, 0.996, 0.4734], ["Ga", 0.215, 0.2293, 0.4451], ["Ga", 0.99, 0.4789, 0.4615], ["Ga", 0.2626, 0.7418, 0.4563], ["Ga", 0.4476, 0.9417, 0.4701], ["Ga", 0.7914, 0.2949, 0.4546], ["Ga", 0.4814, 0.5223, 0.4574], ["Ga", 0.7673, 0.7961, 0.4663], ["Sb", 0.113, 0.3805, 0.406], ["Sb", 0.3763, 0.1097, 0.419], ["Sb", 0.1157, 0.8765, 0.4217], ["Sb", 0.3666, 0.6252, 0.4031], ["Sb", 0.6184, 0.3835, 0.419], ["Sb", 0.8718, 0.1217, 0.4173], ["Sb", 0.6117, 0.8743, 0.4177], ["Sb", 0.8697, 0.6308, 0.4229], ["Ga", 0.9911, 0.2419, 0.3671], ["Ga", 0.2448, 0.993, 0.3719], ["Ga", 0.9995, 0.7493, 0.373], ["Ga", 0.2443, 0.4965, 0.3635], ["Ga", 0.5008, 0.2441, 0.3723], ["Ga", 0.7404, 0.999, 0.371], ["Ga", 0.5031, 0.7521, 0.3669], ["Ga", 0.7513, 0.5041, 0.3721], ["Sb", 0.125, 0.125, 0.322], ["Sb", 0.375, 0.375, 0.322], ["Sb", 0.125, 0.625, 0.322], ["Sb", 0.375, 0.875, 0.322], ["Sb", 0.625, 0.125, 0.322], ["Sb", 0.875, 0.375, 0.322], ["Sb", 0.625, 0.625, 0.322], ["Sb", 0.875, 0.875, 0.322], ["Ga", 0.0, 0.0, 0.276], ["Ga", 0.25, 0.25, 0.276], ["Ga", 0.0, 0.5, 0.276], ["Ga", 0.25, 0.75, 0.276], ["Ga", 0.5, 0.0, 0.276], ["Ga", 0.75, 0.25, 0.276], ["Ga", 0.5, 0.5, 0.276], ["Ga", 0.75, 0.75, 0.276], ["Sb", 0.125, 0.375, 0.23], ["Sb", 0.375, 0.125, 0.23], ["Sb", 0.125, 0.875, 0.23], ["Sb", 0.375, 0.625, 0.23], ["Sb", 0.625, 0.375, 0.23], ["Sb", 0.875, 0.125, 0.23], ["Sb", 0.625, 0.875, 0.23], ["Sb", 0.875, 0.625, 0.23], ["Ga", 0.0, 0.25, 0.184], ["Ga", 0.25, 0.0, 0.184], ["Ga", 0.0, 0.75, 0.184], ["Ga", 0.25, 0.5, 0.184], ["Ga", 0.5, 0.25, 0.184], ["Ga", 0.75, 0.0, 0.184], ["Ga", 0.5, 0.75, 0.184], ["Ga", 0.75, 0.5, 0.184], ["Sb", 0.125, 0.125, 0.138], ["Sb", 0.375, 0.375, 0.138], ["Sb", 0.125, 0.625, 0.138], ["Sb", 0.375, 0.875, 0.138], ["Sb", 0.625, 0.125, 0.138], ["Sb", 0.875, 0.375, 0.138], ["Sb", 0.625, 0.625, 0.138], ["Sb", 0.875, 0.875, 0.138], ["Ga", 0.996, 0.0075, 0.0878], ["Ga", 0.2566, 0.2431, 0.0907], ["Ga", 0.0056, 0.4964, 0.0946], ["Ga", 0.2552, 0.7456, 0.0913], ["Ga", 0.5064, 0.995, 0.0931], ["Ga", 0.76, 0.2407, 0.0891], ["Ga", 0.4999, 0.4972, 0.0898], ["Ga", 0.7492, 0.752, 0.0918], ["Sb", 0.13, 0.3768, 0.0474], ["Sb", 0.3911, 0.1199, 0.0459], ["Sb", 0.1406, 0.8815, 0.0466], ["Sb", 0.3765, 0.6239, 0.0406], ["Sb", 0.6294, 0.369, 0.0463], ["Sb", 0.8702, 0.1179, 0.0345], ["Sb", 0.6236, 0.8734, 0.0433], ["Sb", 0.8849, 0.6273, 0.0515], ["Ga", 0.9837, 0.2867, 0.9997], ["Ga", 0.2983, 0.9665, 0.0004], ["Ga", 0.0289, 0.736, 0.0083], ["Ga", 0.2201, 0.5244, 0.9988], ["Ga", 0.5483, 0.2107, 0.9999], ["Ga", 0.6496, 0.036, 0.9891], ["Ga", 0.4853, 0.7664, 0.9942], ["Ga", 0.7783, 0.4842, 0.0089], ["O", 0.6857, 0.1697, 0.7877], ["O", 0.873, 0.965, 0.9113], ["O", 0.1009, 0.6477, 0.8903], ["Al", 0.528, 0.8241, 0.7245], ["O", 0.2696, 0.4091, 0.5688], ["Hf", 0.0138, 0.6213, 0.7778], ["O", 0.885, 0.2618, 0.7873], ["Hf", 0.3932, 0.0942, 0.7983], ["O", 0.7342, 0.7698, 0.8223], ["O", 0.8011, 0.7354, 0.689], ["O", 0.9866, 0.7577, 0.7426], ["Hf", 0.4452, 0.3877, 0.7641], ["O", 0.7155, 0.9629, 0.662], ["Al", 0.2301, 0.978, 0.5739], ["O", 0.8065, 0.1385, 0.7199], ["O", 0.4034, 0.7771, 0.6286], ["O", 0.3977, 0.5386, 0.7385], ["Hf", 0.7002, 0.5348, 0.586], ["O", 0.854, 0.2153, 0.9211], ["O", 0.2433, 0.1412, 0.6985], ["Al", 0.2733, 0.6169, 0.7336], ["Al", 0.5219, 0.7654, 0.5994], ["Hf", 0.5574, 0.3461, 0.9043], ["Hf", 0.2974, 0.9916, 0.7246], ["O", 0.2018, 0.4818, 0.6528], ["O", 0.9135, 0.9699, 0.61], ["O", 0.5193, 0.9738, 0.518], ["O", 0.479, 0.2426, 0.7975], ["Hf", 0.1987, 0.2672, 0.7465], ["Hf", 0.82, 0.869, 0.8659], ["O", 0.9989, 0.0365, 0.7663], ["O", 0.4688, 0.7275, 0.5508], ["O", 0.5289, 0.3334, 0.7121], ["O", 0.9307, 0.09, 0.8374], ["Al", 0.1218, 0.7794, 0.8644], ["O", 0.868, 0.3802, 0.9852], ["Hf", 0.8665, 0.3736, 0.9225], ["Hf", 0.0251, 0.5176, 0.8633], ["Al", 0.6892, 0.6679, 0.6627], ["O", 0.7239, 0.561, 0.7889], ["Al", 0.6196, 0.8339, 0.9161], ["O", 0.2943, 0.36, 0.7941], ["Hf", 0.5339, 0.4192, 0.657], ["O", 0.9825, 0.8278, 0.8738], ["O", 0.1068, 0.718, 0.8124], ["Al", 0.0203, 0.8876, 0.9228], ["O", 0.6088, 0.777, 0.685], ["Hf", 0.618, 0.0776, 0.6357], ["Hf", 0.8473, 0.1056, 0.7823], ["O", 0.166, 0.8506, 0.9125], ["O", 0.1067, 0.2569, 0.8034], ["O", 0.6034, 0.1776, 0.6818], ["O", 0.495, 0.5213, 0.8058], ["O", 0.1049, 0.6156, 0.982], ["O", 0.7486, 0.01, 0.5407], ["O", 0.9887, 0.0593, 0.5253], ["O", 0.6239, 0.3564, 0.8459], ["O", 0.0291, 0.0419, 0.6796], ["O", 0.1454, 0.934, 0.8306], ["Hf", 0.748, 0.4992, 0.733], ["O", 0.6251, 0.6739, 0.6128], ["Hf", 0.2716, 0.3131, 0.8519], ["O", 0.0154, 0.8129, 0.6694], ["Hf", 0.9483, 0.5822, 0.6113], ["O", 0.7824, 0.1323, 0.6235], ["O", 0.0661, 0.4711, 0.5094], ["O", 0.035, 0.4676, 0.8041], ["O", 0.7753, 0.3586, 0.7087], ["O", 0.4115, 0.8809, 0.7032], ["O", 0.3468, 0.65, 0.9197], ["O", 0.8545, 0.5046, 0.5648], ["O", 0.6378, 0.4115, 0.6132], ["Hf", 0.128, 0.1608, 0.5214], ["O", 0.674, 0.7912, 0.5138], ["Al", 0.4783, 0.0086, 0.5683], ["O", 0.6017, 0.967, 0.942], ["Hf", 0.2214, 0.082, 0.9119], ["O", 0.2668, 0.684, 0.6888], ["O", 0.6421, 0.9072, 0.743], ["O", 0.3711, 0.8525, 0.9727], ["O", 0.4456, 0.5419, 0.6426], ["O", 0.9128, 0.6202, 0.8316], ["Hf", 0.6786, 0.2507, 0.731], ["Al", 0.6012, 0.2268, 0.8253], ["Hf", 0.0208, 0.913, 0.7231], ["O", 0.3914, 0.3982, 0.8818], ["O", 0.1007, 0.1411, 0.8726], ["O", 0.2292, 0.1057, 0.7729], ["Al", 0.1712, 0.3544, 0.9289], ["O", 0.7805, 0.964, 0.8091], ["O", 0.7999, 0.5944, 0.6327], ["Hf", 0.1681, 0.3574, 0.61], ["O", 0.3056, 0.1547, 0.8448], ["O", 0.5536, 0.1165, 0.5841], ["Al", 0.1039, 0.4902, 0.6936], ["Al", 0.574, 0.681, 0.5167], ["O", 0.1046, 0.1353, 0.4626], ["O", 0.7076, 0.4084, 0.9192], ["O", 0.2391, 0.6482, 0.5008], ["O", 0.1809, 0.8453, 0.5654], ["O", 0.1016, 0.3581, 0.7143], ["Hf", 0.2963, 0.7418, 0.5452], ["O", 0.1389, 0.5674, 0.7381], ["O", 0.22, 0.2933, 0.496], ["O", 0.2478, 0.068, 0.5349], ["Hf", 0.5206, 0.0175, 0.8869], ["Al", 0.6307, 0.4772, 0.8174], ["Hf", 0.24, 0.451, 0.5148], ["Hf", 0.9493, 0.1065, 0.8973], ["O", 0.2477, 0.0718, 0.9687], ["O", 0.6318, 0.5651, 0.5355], ["O", 0.3453, 0.8405, 0.4873], ["O", 0.5638, 0.1767, 0.8745], ["O", 0.5165, 0.2625, 0.9509], ["O", 0.8904, 0.3741, 0.4831], ["O", 0.3807, 0.4613, 0.4891], ["Al", 0.9374, 0.6918, 0.6978], ["O", 0.9362, 0.3721, 0.8636], ["O", 0.2759, 0.7791, 0.8538], ["O", 0.3625, 0.9579, 0.5915], ["O", 0.6807, 0.5649, 0.8616], ["Hf", 0.8582, 0.0878, 0.5687], ["O", 0.1276, 0.014, 0.6071], ["Al", 0.9839, 0.332, 0.8128], ["Hf", 0.9492, 0.3759, 0.5466], ["O", 0.3562, 0.9346, 0.7824], ["O", 0.6462, 0.5484, 0.6906], ["O", 0.5743, 0.7276, 0.9511], ["Hf", 0.8585, 0.0541, 0.6706], ["O", 0.1698, 0.2148, 0.6323], ["O", 0.3149, 0.6899, 0.7764], ["Al", 0.4484, 0.6326, 0.7778], ["O", 0.5356, 0.6556, 0.4684], ["O", 0.3606, 0.9965, 0.8996], ["Al", 0.1601, 0.0846, 0.6549], ["Hf", 0.3363, 0.8072, 0.909], ["O", 0.4585, 0.043, 0.6551], ["O", 0.5175, 0.5029, 0.9276], ["O", 0.0814, 0.2789, 0.5589], ["O", 0.5202, 0.0083, 0.8241], ["O", 0.4289, 0.3041, 0.6425], ["O", 0.9508, 0.5285, 0.9193], ["Al", 0.3732, 0.5114, 0.9183], ["O", 0.1744, 0.8909, 0.744], ["O", 0.2503, 0.2447, 0.9137], ["O", 0.0072, 0.5832, 0.6692], ["Al", 0.7309, 0.863, 0.7007], ["O", 0.5778, 0.8982, 0.5862], ["O", 0.7496, 0.5767, 0.9684], ["O", 0.0447, 0.3175, 0.9487], ["Al", 0.3797, 0.915, 0.6489], ["O", 0.8797, 0.8818, 0.4784], ["O", 0.8959, 0.5742, 0.735], ["O", 0.6337, 0.3926, 0.7685], ["O", 0.3397, 0.3134, 0.7238], ["O", 0.8604, 0.245, 0.5524], ["Al", 0.6464, 0.916, 0.5382], ["O", 0.1553, 0.4127, 0.8788], ["O", 0.9895, 0.7251, 0.5915], ["O", 0.0236, 0.4367, 0.601], ["Al", 0.0319, 0.6405, 0.9364], ["Hf", 0.3095, 0.6164, 0.6395], ["O", 0.6636, 0.9303, 0.8717], ["O", 0.0605, 0.025, 0.9321], ["Hf", 0.4245, 0.1998, 0.6869], ["Hf", 0.6361, 0.8922, 0.8037], ["O", 0.4268, 0.0997, 0.7387], ["O", 0.4915, 0.8391, 0.8898], ["O", 0.8579, 0.9311, 0.7135], ["Hf", 0.0369, 0.8672, 0.6138], ["O", 0.2547, 0.6349, 0.5838], ["O", 0.5277, 0.7501, 0.7708], ["Hf", 0.0986, 0.0825, 0.8149], ["O", 0.7382, 0.7537, 0.9032], ["O", 0.2629, 0.4548, 0.9507], ["Hf", 0.2416, 0.8283, 0.7977], ["Al", 0.7709, 0.6355, 0.8296], ["O", 0.248, 0.9604, 0.6652], ["Hf", 0.6582, 0.5957, 0.9231], ["O", 0.986, 0.7711, 0.9549]]}, "definitions": "The barrier for holes is the channel's valence edge less the insulator's, and that for electrons is the insulator's conduction edge less the channel's. By our own rule, the glass's valence edge passes over one filled level for every 20 anions, which in oxides usually puts it 0.2 to 0.7 eV under the highest, and with nitrogen can put it further. Its conduction edge passes over up to as many empty levels that are spread over fewer than ten atoms.", "run_times": ["r²SCAN and HSE06 on the channel's crystal in our DFT code (8 atoms): 64 s on 16 vCPUs (AMD EPYC).", "melt, quench and vibrations of the glass with PET-MAD, 6 runs (112 atoms): 1,629 to 2,533 s each on 4 vCPUs (AMD EPYC).", "r²SCAN relaxation of the glass in our DFT code, 6 runs (112 atoms): 223 to 724 s each on 16 vCPUs (AMD EPYC, Intel Xeon).", "levels of the glass in our DFT code, once with HSE06 and twice with dielectric-dependent PBE0, 6 runs (112 atoms): 414 to 774 s each on 16 vCPUs (AMD EPYC, Intel Xeon).", "melt and quench of the insulator on the channel with PET-MAD, 10 runs (268 atoms): 626 to 1,908 s each on 16 vCPUs (AMD EPYC, Intel Xeon).", "r²SCAN relaxation of the stack in our DFT code, 10 runs (268 atoms): 408 to 962 s each on 16 vCPUs (AMD EPYC, Intel Xeon)."]}